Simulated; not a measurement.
{"formula": "La2Rh3Al9", "space_group": "Cmcm", "property": "surface energy and work function", "of": {"face": "(1 1 0)", "termination": "Al, with LaRh2Al5 at 0.81 Å beneath it as cut"}, "method": {"name": "r²SCAN on a slab", "program": "dft", "known_error": "In our r²SCAN tests, work functions were 0.2 eV too low on average and up to 0.7 (37 faces of 16 crystals), and five elements' mean surface energies within 21% of measurement; compounds' are untested."}, "notes": ["The surface stress is rough: in our test on one face of a metal, it went from 0.8 to 1.9 N/m with the mesh and the thickness.", "The cut breaks 27.2 Al–Al (2.65 to 3.18 Å), 10.9 Rh–Al (2.61 to 2.65 Å), 8.2 La–Al (3.11 to 3.12 Å) and 5.4 La–Rh (3.53 Å) bonds per nm², for the two new faces together.", "The slab is bare and stoichiometric. A learned potential (PET-OMat) chose its cut and starting positions, from which r²SCAN relaxed it. A reconstruction may have been missed, and no other thickness was tried."], "values": {"surface_energy_J_per_m2": 1.56, "work_function_eV": 4.19, "tensile_surface_stress_averaged_over_directions_N_per_m": 2.2, "outer_atoms_move_out_from_slab_middle_A": {"Al": -0.16}}, "structure": {"cell": {"a": 13.163, "b": 7.738, "c": 9.626}, "sites": [["La", "8g", 0.1611, 0.167, 0.25], ["Rh", "4a", 0, 0, 0], ["Rh", "8e", 0.3293, 0, 0], ["Al", "4c", 0, 0.8658, 0.25], ["Al", "8f", 0, 0.3346, 0.0362], ["Al", "8g", 0.1027, 0.5573, 0.25], ["Al", "16h", 0.1659, 0.1702, 0.5733]], "relaxed_in": "r²SCAN", "starting_structure": "a calculated one from the Materials Project", "slab": {"atoms": 56, "thickness_A": 13.3, "surface_cell": {"a": 7.63, "b": 9.63, "gamma": 90.0}}}, "ground_state": {"method": "r²SCAN", "program": "dft", "energy_above_hull_meV_per_atom": 0, "magnetic_order": "none"}, "run_times": {"this_property": ["The learned potential PET-OMat, first guess at the structure, which DFT may not use (28 atoms): 7 s on 4 vCPUs (AMD EPYC).", "The learned potential PET-OMat, screening and relaxations of candidate slabs, 4 runs: from 66 s (at most 112 atoms, 1 face) to 4.1 min (at most 112 atoms, 12 faces) on 16 vCPUs, summing to 8.5 min.", "r²SCAN relaxation in a fixed cell, 3 runs (56 atoms, cell with vacuum): from 37 s (20 k-points, 5 steps) to 1.8 min (25 k-points, 6 steps) on 16 vCPUs (Intel Xeon), summing to 4.1 min.", "r²SCAN single point, 6 runs: from 68 s (56 atoms, 42 k-points, cell with vacuum) to 88 s (28 atoms, 420 k-points) on 16 vCPUs (Intel Xeon), summing to 7.8 min.", "Together these used 5.5 vCPU-hours.", "These runs were for 3 cuts of its faces together."]}}